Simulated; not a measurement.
{"formula": "BaCuSF", "space_group": "P4/nmm", "property": "Seebeck coefficient against doping and temperature", "of": {"carriers": "electrons"}, "method": {"name": "Boltzmann equation at a constant relaxation time, on HSE06's bands with spin–orbit coupling, as our own script fitted them to its levels and r²SCAN's", "program": "The DFT code and BoltzTraP2 26.3.1", "known_error": "In our only tests with gaps over 1 eV in r²SCAN, on three oxides and TiCoSb, whose gaps reach 2.2 eV, it fell short of all 14 measured coefficients, typically by a third. Our checks add no k-points between the lines that a note describes, so a value can occasionally be off by several times what they show, above all where many bands cross near an edge, as in a supercell."}, "notes": ["Each mass is that of one parabolic band with as many electrons and the same conductivity or Seebeck coefficient.", "The values without an axis are for grains of all orientations side by side.", "While one sign of carrier conducts, the coefficient depends on how the relaxation time changes with energy, and not on its length. The second set of values has scattering in proportion to the density of states, which in doped crystals missed measurements by more, nearly always falling short, and sometimes had the wrong sign.", "Doping only moves the Fermi level in the static crystal's bands, which is crude at 10²¹ per cm³. Phonon drag and polarons are left out, and whether the crystal can be so doped or so heated isn't calculated.", "The remaining notes are on the crystal's structure and ground state.", "r²SCAN puts Cu's and Ag's filled d levels too high, so such a compound's gap is typically 0.6 to 1.1 eV too narrow, and can close."], "caution": "Some of these results are doubtful; see the notes after them.", "values": {"net_doping_per_cm3": [1e+18, 1e+19, 1e+20, 1e+21], "seebeck_coefficient_microvolt_per_K": {"300 K": [-429, -236, -81, null], "600 K": [-517, -321, -140, null], "900 K": [-569, -372, -184, -75]}, "seebeck_coefficient_with_scattering_by_density_of_states_microvolt_per_K": {"300 K": [-384, -194, -53, null], "600 K": [-471, -276, -104, null], "900 K": [-521, -324, -139, -3]}, "seebeck_coefficient_by_axis_microvolt_per_K": {"a": {"300 K": [-429, -236, -82, null], "600 K": [-518, -322, -142, null], "900 K": [-570, -373, -185, -73]}, "c": {"300 K": [-429, -236, -72, null], "600 K": [-505, -308, -119, null], "900 K": [-554, -356, -170, -90]}}, "conductivity_over_relaxation_time_1e18_per_ohm_m_s": {"300 K": [0.058, 0.58, 5.5, null], "600 K": [0.056, 0.55, 5.4, null], "900 K": [0.053, 0.53, 5.1, 40]}, "conductivity_over_relaxation_time_by_axis_1e18_per_ohm_m_s": {"a": {"300 K": [0.079, 0.79, 7.6, null], "600 K": [0.076, 0.76, 7.4, null], "900 K": [0.074, 0.73, 7.1, 55]}, "c": {"300 K": [0.015, 0.15, 1.4, null], "600 K": [0.014, 0.14, 1.3, null], "900 K": [0.013, 0.12, 1.1, 10]}}, "fermi_level_above_the_conduction_band_bottom_eV": {"300 K": [-0.06, 0.0, 0.12, null], "600 K": [-0.18, -0.06, 0.1, null], "900 K": [-0.32, -0.14, 0.07, 0.49]}, "conductivity_mass_in_electron_masses": {"300 K": [0.49, 0.49, 0.51, null], "600 K": [0.51, 0.51, 0.53, null], "900 K": [0.53, 0.53, 0.55, 0.71]}, "seebeck_mass_in_electron_masses": {"300 K": [0.6, 0.6, 0.61, null], "600 K": [0.6, 0.6, 0.6, null], "900 K": [0.6, 0.6, 0.6, 0.86]}, "highest_power_factor_over_relaxation_time_1e10_W_per_m_K2_s": {"300 K": 4.0, "600 K": 11, "900 K": 22}, "doping_at_that_power_factor_per_cm3": {"300 K": 4e+19, "600 K": 9e+19, "900 K": 1e+21}, "seebeck_coefficient_at_that_power_factor_microvolt_per_K": {"300 K": -131, "600 K": -145, "900 K": -75}, "with_a_coefficient_of_at_least_100_microvolt_per_K": {"highest_power_factor_over_relaxation_time_1e10_W_per_m_K2_s": {"900 K": 18}, "doping_at_that_power_factor_per_cm3": {"900 K": 2e+20}, "seebeck_coefficient_at_that_power_factor_microvolt_per_K": {"900 K": -143}}, "gap_of_these_bands_eV": 2.76}, "structure": {"origin_choice": 2, "cell": {"a": 4.092, "c": 9.071}, "sites": [["Ba", "2c", 0.25, 0.25, 0.3209], ["Cu", "2a", 0.75, 0.25, 0], ["S", "2c", 0.25, 0.25, 0.8568], ["F", "2b", 0.75, 0.25, 0.5]], "relaxed_in": "r²SCAN", "starting_structure": "a calculated one from the Materials Project"}, "ground_state": {"method": "r²SCAN", "program": "dft", "energy_above_hull_meV_per_atom": 0, "magnetic_order": "none"}, "notes_on_the_results": {"notes": ["The bands are r²SCAN's, corrected by a fit to HSE06's own levels at 49 k-points. Near the edges the fit misses a point that is left out of it by about 2 meV, on average.", "The bands have a gap of 2.76 eV, against a gap of 1.84 eV in r²SCAN with spin–orbit coupling.", "Within 0.3 eV of their bottom, the conduction bands have minima at Γ (one valley).", "The sums count the calculated bands' states within 1.2 eV of the band edges, with BoltzTraP2's limit on the Fermi function's argument (fd._FD_XMAX) set to 60. For the second set, our script finds the mean squared velocity at each energy in bins of 0.005 meV, on up to eight randomly shifted k-meshes.", "BoltzTraP2 interpolated the bands from 419 k-points that symmetry leaves distinct, and misses further points near the edges by about 1 meV. The crystal's lattice planes lie up to 9.1 Å apart, so each k-point near a band edge was put on a line of 16 across the zone, at right angles to those planes. As a check, the sums were repeated with lines of half as many, and with a Fourier series that is smoother from one line to the next, each time with other random shifts. That changes the given tables of Seebeck coefficients and conductivities by 1% or less, with a coefficient's size taken as at least 86 μV/K and at most 500.", "A null Seebeck coefficient at one doping is where the Fermi level would lie over 0.5 eV beyond the gap, which wasn't calculated.", "The highest power factor is sought among the dopings of 10¹⁷ to 10²¹ per cm³ that give the coefficient the carriers' own sign, and leave the Fermi level within 0.5 eV of the gap. At 900 K it is still rising at one of those limits. At 900 K its coefficient is under 100 μV/K in size, so the carriers' own conduction of heat would leave a poor thermoelectric."]}, "run_times": {"this_property": ["r²SCAN+SOC single point with band energies, 6 runs (8 atoms, 64 k-points): from 10 s (bands at 40 k-points) to 42 s (bands at 132 k-points) on 16 vCPUs, summing to 2.2 min.", "r²SCAN+SOC single point with band energies (8 atoms, 64 k-points, bands at 10 k-points): 15 s on 4 vCPUs (AMD EPYC).", "Gaussian-process model of a hybrid's correction to the bands, 3 runs: 1 to 2 s each on 4 vCPUs (Intel Xeon), summing to 4 s.", "HSE06+SOC single point with band energies, 2 runs (8 atoms, 32 k-points, light settings): 70 s (bands at 17 k-points) and 92 s (bands at 22 k-points) on 16 vCPUs (AMD EPYC).", "BoltzTraP2, band interpolation and Boltzmann transport, 3 runs (8 atoms, 8 bands): from 20 s (230 irreducible k-points) to 23 s (419 irreducible k-points) on 4 vCPUs (AMD EPYC), summing to 66 s.", "BoltzTraP2, band interpolation and search for valleys (8 atoms, 8 bands, 161 irreducible k-points): 4 s on 4 vCPUs (AMD EPYC).", "Together these used 85 vCPU-minutes."]}}